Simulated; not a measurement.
{"formula": "Co3AlSi5", "space_group": "C2/c", "property": "band gap", "method": {"name": "HSE06, without phonons or spin–orbit coupling", "program": "dft", "known_error": "In our tests HSE06 closed several narrow gaps, of up to 0.3 eV, and an optical one of 0.75 eV. A zero can also be false where the real crystal has a lower symmetry."}, "notes": ["The remaining notes are on the crystal's structure and ground state.", "r²SCAN puts the magnetic metals Cr, Fe and Co too low in energy beside many of their compounds, so one that has been made can seem unstable, most of all where that element is among its competing phases."], "structure": {"cell": {"a": 12.018, "b": 5.358, "c": 7.588, "beta": 108.71}, "sites": [["Co", "4a", 0, 0, 0], ["Co", "8f", 0.1711, 0.4925, 0.3363], ["Al", "4e", 0, 0.7439, 0.25], ["Si", "4e", 0, 0.2491, 0.25], ["Si", "8f", 0.1653, 0.2537, 0.584], ["Si", "8f", 0.1669, 0.2502, 0.0833]], "relaxed_in": "r²SCAN", "starting_structure": "a calculated one from the Alexandria database"}, "values": {"band_gap_eV": 0.0}, "ground_state": {"method": "r²SCAN", "program": "dft", "energy_above_hull_meV_per_atom": 32, "band_gap_eV": 0.0, "magnetic_order": "none"}, "run_times": {"this_property": ["HSE06 single point with band energies (18 atoms, 75 k-points, bands at 16 k-points): 6.1 min on 16 vCPUs (AMD EPYC)."]}}